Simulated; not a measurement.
{"formula": "SrGa6", "space_group": "P4/mmm", "property": "electric field gradients and quadrupole couplings", "method": {"name": "r²SCAN", "program": "dft", "known_error": "In our tests on 74 crystals, 83 quadrupole couplings of various elements lay typically 10% from the measured ones, and within 25% four times in five, though small ones can be far off."}, "notes": ["The gradients are for atoms at rest. Vzz is the tensor's principal value of largest size. A coupling is the size of eQVzz/h, for the isotope's tabulated quadrupole moment Q (Stone, IAEA, INDC(NDS)-0833, 2021). A site's number counts its element's sites in the structure's order."], "caution": "Some of these results are doubtful; see the notes after them.", "structure": {"cell": {"a": 4.341, "c": 7.754}, "sites": [["Sr", "1a", 0, 0, 0], ["Ga", "2h", 0.5, 0.5, 0.1639], ["Ga", "4i", 0, 0.5, 0.342]], "relaxed_in": "r²SCAN", "starting_structure": "a calculated one, made by putting other elements into a structure from the Materials Project or the Crystallography Open Database and relaxing it with the learned potential PET-OMat"}, "values": {"sites": {"Sr": {"Vzz_1e21_V_per_m2": -0.9, "asymmetry": 0.0, "isotope": "87Sr", "quadrupole_coupling_size_MHz": 6.62, "highest_NQR_line_MHz": 1.1}, "Ga1": {"Vzz_1e21_V_per_m2": -0.27, "asymmetry": 0.0, "Vzz_axis": "along c (towards a neighbouring Ga)", "isotope": "69Ga", "quadrupole_coupling_size_MHz": 1.13, "highest_NQR_line_MHz": 0.564}, "Ga2": {"Vzz_1e21_V_per_m2": -9.22, "asymmetry": 0.64, "Vzz_axis": "along c (towards a neighbouring Ga)", "isotope": "69Ga", "quadrupole_coupling_size_MHz": 38.1, "highest_NQR_line_MHz": 20.3}}}, "ground_state": {"method": "r²SCAN", "program": "dft", "energy_above_hull_meV_per_atom": 43, "magnetic_order": "none"}, "notes_on_the_results": {"notes": ["By Löwdin's projections, Ga1's p orbital along the axis of Vzz holds 0.74 electrons, and the two across it 0.76 each on average; Ga2's p orbital along the axis of Vzz holds 0.77 electrons, and the two across it 0.58 each on average. These counts move charge from anions to cations, so they compare only between sites with like neighbours, and to about 0.03 electron. In our tests an imbalance of under 0.2 electron followed the gradient poorly.", "At Sr, a coarser mesh of k-points may change the gradient by up to a quarter, or by 0.04 × 10²¹ V/m² where it is small.", "The remaining notes are on the crystal's structure and ground state.", "The crystal's relaxation began in space group P4/nbm with 14 atoms in the primitive cell, and ended within 0.03 Å of the higher symmetry of space group P4/mmm."]}, "run_times": {"this_property": ["r²SCAN single point with electric field gradients (7 atoms, 2,700 k-points): 18 s on 16 vCPUs (Intel Xeon).", "r²SCAN single point with electric field gradients (7 atoms, 1,280 k-points): 28 s on 4 vCPUs (Intel Xeon).", "r²SCAN single point (7 atoms, 576 k-points): 16 s on 4 vCPUs (Intel Xeon).", "Together these used 7.7 vCPU-minutes."]}}